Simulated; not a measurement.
{"formula": "Mg3NiPt2In3", "space_group": "P-62m", "property": "relaxed structure and formation energy", "method": {"name": "r²SCAN", "program": "our DFT code", "known_error": "On alloys and other crystals with few anions or none in our tests, it missed measured formation enthalpies by 0.05 eV per atom and volumes by 1.5% on average. Its competing phases and elements may have used any of our builds. Put on one zero, their energies agreed within 0.13 meV per atom in nine of ten, but about one magnetic run in fifty ended in another state."}, "notes": ["A learned potential took the relaxation's first steps, and DFT finished it. No distortion of lower symmetry was looked for, except any that an order of spins or orbitals brings, so the crystal may be unstable against one.", "The values with spin–orbit coupling rest on a further run, with no atom moved. All the others leave it out. In our tests on six compounds, our DFT code and VASP differed by 0.01 eV per atom on average in the coupling's effect on the formation energy.", "The hull is built from a list of measured and predicted phases of these elements, in the same method. Most of those were relaxed by a learned potential and then loosely by DFT, which in a few left the potential's cell as it was.", "In our tests the cohesive energies of 22 transition metals missed by 0.4 eV per atom on average, and a compound carries its elements' errors in proportion.", "The states at the Fermi level are averaged over about 0.1 eV.", "The formation energy is relative to hcp Mg, ferromagnetic fcc Ni, fcc Pt and tetragonal In.", "Our list of phases has no other structure of this formula, so none was compared."], "structure": {"cell": {"a": 7.519, "c": 3.298}, "sites": [["Mg", "3f", 0.3949, 0, 0], ["Ni", "1a", 0, 0, 0], ["Pt", "2d", "1/3", "2/3", 0.5], ["In", "3g", 0.7322, 0, 0.5]], "relaxed_in": "r²SCAN", "before_relaxation": {"source": "a calculated one from the Alexandria database", "space_group": "P-62m", "cell": {"a": 7.603, "c": 3.318}, "sites": [["Mg", "3f", 0.394, 0, 0], ["Ni", "1a", 0, 0, 0], ["Pt", "2d", "1/3", "2/3", 0.5], ["In", "3g", 0.7305, 0, 0.5]]}}, "values": {"formation_energy_eV_per_atom": -0.516, "energy_above_hull_meV_per_atom": 52, "cohesive_energy_eV_per_atom": 3.66, "band_gap_eV": 0.0, "states_at_fermi_level_per_eV_per_atom": 0.3, "unenhanced_sommerfeld_coefficient_mJ_per_K2_per_mol_of_atoms": 0.72, "density_g_per_cm3": 8.91, "volume_Å3_per_atom": 17.94, "magnetic_order": "none", "formation_energy_with_spin_orbit_eV_per_atom": -0.498, "band_gap_with_spin_orbit_eV": 0.0, "states_at_fermi_level_with_spin_orbit_per_eV_per_atom": 0.31, "dimensions_of_bonding": 3, "is_polar": false, "nearest_neighbours_Å": {"Ni–In": 2.6, "Pt–In": 2.79, "Mg–Pt": 2.84}, "neighbours": {"Mg": "4 Pt at 2.84 Å, 1 Ni at 2.97 Å, 6 In (2 at 3.02 and 4 at 3.10 Å) and 2 Mg at 3.30 Å", "Ni": "6 In at 2.60 Å and 3 Mg at 2.97 Å", "Pt": "3 In at 2.79 Å, 6 Mg at 2.84 Å and 2 Pt at 3.30 Å", "In": "2 Ni at 2.60 Å, 2 Pt at 2.79 Å, 6 Mg (2 at 3.02 and 4 at 3.10 Å) and 2 In at 3.30 Å"}, "shortest_distances_of_other_pairs_Å": {"Ni–Ni": 3.3}, "lowest_mixture_of_other_formulas": [{"formula": "Mg7Pt4In5", "space_group": "P-6m2", "share_of_atoms": 0.64, "formation_energy_eV_per_atom": -0.631, "structure_is_from": "our own calculations"}, {"formula": "NiIn", "space_group": "P6/mmm", "share_of_atoms": 0.222, "formation_energy_eV_per_atom": -0.222, "structure_is_from": "the Materials Project"}, {"formula": "MgPt", "space_group": "P4/mmm", "share_of_atoms": 0.098, "formation_energy_eV_per_atom": -0.912, "structure_is_by_analogy": true}, {"formula": "MgPt3In5", "space_group": "C2/c", "share_of_atoms": 0.04, "formation_energy_eV_per_atom": -0.642, "structure_is_from": "Alexandria"}], "energy_above_that_mixture_meV_per_atom": 52}, "notes_on_the_results": {"notes": ["No lower state came from starting with parallel or opposed spins."]}, "run_times": {"relaxation_and_ground_state": ["The learned potential PET-OMat, first guess at the structure, which DFT may not use (9 atoms): 7 s on 4 vCPUs (Intel Xeon).", "Our DFT code, r²SCAN single point, 10 runs: from 10 s (9 atoms, 275 k-points, light settings) to 43 s (18 atoms, 150 k-points, spin-polarised, light settings) on 4 vCPUs (AMD EPYC), summing to 2.9 min.", "Our DFT code, r²SCAN single point, 2 runs (18 atoms, spin-polarised, light settings): 27 s (216 k-points) and 27 s (198 k-points) on 16 vCPUs (AMD EPYC).", "Our DFT code, r²SCAN relaxation (9 atoms, 275 k-points, 7 steps): 31 s on 4 vCPUs (AMD EPYC).", "Our DFT code, r²SCAN relaxation (9 atoms, 735 k-points, 5 steps): 19 s on 16 vCPUs (AMD EPYC).", "Our DFT code, r²SCAN single point with band energies (9 atoms, 324 k-points, bands at 144 k-points): 13 s on 16 vCPUs (AMD EPYC).", "Our DFT code, r²SCAN single point with density of states (9 atoms, 144 k-points, 1,152-point k-mesh for the density of states): 19 s on 4 vCPUs (AMD EPYC).", "Our DFT code, r²SCAN+SOC single point with density of states (9 atoms, 144 k-points, 1,152-point k-mesh for the density of states): 23 s on 16 vCPUs (AMD EPYC).", "Together these used 45 vCPU-minutes."]}}